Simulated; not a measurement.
{"formula": "Dy3InC", "space_group": "Pm-3m", "property": "Seebeck coefficient against doping and temperature", "of": {"carriers": "holes"}, "method": {"name": "Boltzmann equation at a constant relaxation time, on r²SCAN's bands with spin–orbit coupling", "program": "VASP 6.6.1 and BoltzTraP2 26.3.1", "known_error": "In our tests on six undoped semimetals at 300 K, it had the wrong sign in four, and missed the measured coefficients by 9 to 177 μV/K. In later tests with our DFT code on ScAs and WSi₂, whose bands overlap by over 1 eV, it had the right signs, and missed their small coefficients by up to 7 μV/K. Our only test on a doped crystal whose bands overlap by over 0.1 eV in r²SCAN was Cu₃SbSe₄, which is really a semiconductor, and there it missed measured coefficients by up to 340 μV/K."}, "notes": ["The bands are VASP's, with its own PAW files, since our DFT code can't give spin–orbit coupling with the PAW files that we made to hold 4f in the core. So their gap without the coupling can differ from the ground state's.", "BoltzTraP2 interpolated the bands from 119 k-points that symmetry leaves distinct, and misses further points near the edges by about 2 meV.", "Each mass is that of one parabolic band with as many holes and the same conductivity or Seebeck coefficient. Those are of the holes alone, and count the undoped crystal's own among them.", "While one sign of carrier conducts, the coefficient depends on how the relaxation time changes with energy, and not on its length. The second set of values has scattering in proportion to the density of states, which in doped crystals missed measurements by more, nearly always falling short, and sometimes had the wrong sign. Among undoped semimetals it had the measured sign in CoSi, NbP, NbAs, TaAs and ScAs, but on r²SCAN's bands not in Fe₂VAl.", "Doping only moves the Fermi level in the static crystal's bands, which is crude at 10²¹ per cm³. Phonon drag and polarons are left out, and whether the crystal can be so doped or so heated isn't calculated.", "The remaining notes are on the crystal's structure and ground state.", "Dy is calculated as trivalent, with its 4f electrons held in the core, so their moment and levels are left out. Its PAW file is pslibrary's, regenerated with an added f projector that was set by agreement with VASP."], "caution": "Some of these results are doubtful; see the notes after them.", "values": {"net_doping_per_cm3": [1e+18, 1e+19, 1e+20, 1e+21], "seebeck_coefficient_microvolt_per_K": {"300 K": [-45, -41, 3, 52], "600 K": [-33, -30, 1, 96], "900 K": [-25, -23, -4, 108]}, "seebeck_coefficient_with_scattering_by_density_of_states_microvolt_per_K": {"300 K": [-5, -4, 1, -1], "600 K": [-24, -23, -17, 1], "900 K": [-39, -38, -35, -11]}, "conductivity_over_relaxation_time_1e18_per_ohm_m_s": {"300 K": [8.8, 8.7, 7.9, 28], "600 K": [13, 13, 13, 27], "900 K": [19, 19, 19, 27]}, "undoped_seebeck_coefficient_microvolt_per_K": {"300 K": -45, "600 K": -33, "900 K": -25}, "undoped_seebeck_coefficient_with_scattering_by_density_of_states_microvolt_per_K": {"300 K": -5, "600 K": -24, "900 K": -39}, "undoped_conductivity_over_relaxation_time_1e18_per_ohm_m_s": {"300 K": 8.8, "600 K": 13, "900 K": 19}, "undoped_carriers_of_each_sign_per_cm3": {"300 K": 7e+19, "600 K": 1.4e+20, "900 K": 2.6e+20}, "fermi_level_below_the_valence_band_top_eV": {"300 K": [0.06, 0.07, 0.1, 0.27], "600 K": [0.07, 0.07, 0.09, 0.25], "900 K": [0.06, 0.06, 0.08, 0.21]}, "conductivity_mass_in_electron_masses": {"300 K": [0.64, 0.64, 0.68, 0.99], "600 K": [0.8, 0.8, 0.82, 1.1], "900 K": [1.0, 1.0, 1.0, 1.2]}, "seebeck_mass_in_electron_masses": {"300 K": [0.84, 0.85, 0.92, 1.7], "600 K": [1.2, 1.2, 1.3, 1.9], "900 K": [1.7, 1.7, 1.7, 2.1]}, "highest_power_factor_over_relaxation_time_1e10_W_per_m_K2_s": {"300 K": 7.7, "600 K": 25, "900 K": 31}, "doping_at_that_power_factor_per_cm3": {"300 K": 7e+20, "600 K": 1e+21, "900 K": 1e+21}, "seebeck_coefficient_at_that_power_factor_microvolt_per_K": {"300 K": 59, "600 K": 96, "900 K": 108}, "overlap_of_these_bands_eV": 0.14}, "structure": {"cell": {"a": 4.904}, "sites": [["Dy", "3c", 0, 0.5, 0.5], ["In", "1a", 0, 0, 0], ["C", "1b", 0.5, 0.5, 0.5]], "relaxed_in": "r²SCAN", "starting_structure": "a calculated one from the Materials Project"}, "ground_state": {"method": "r²SCAN", "program": "our DFT code", "energy_above_hull_meV_per_atom": 0, "magnetic_order_without_4f_moments": "none"}, "notes_on_the_results": {"notes": ["The undoped crystal's own electrons and holes change the coefficient by 10 μV/K or more up to 10²⁰ per cm³ at 300 K, up to 10²⁰ at 600 K and up to 10²¹ at 900 K, and the second set's often at heavier doping and lower temperature too. Those values, of which some even have their sign reversed, hang on the overlap, and on giving electrons and holes the same relaxation time. r²SCAN can close a real gap. In our DFT code and without spin–orbit coupling, HSE06 gives these bands no gap.", "The bands have an overlap of 0.14 eV, against an overlap of 0.19 eV without spin–orbit coupling. A narrow gap or an overlap can change much with the method, and these results with it. The 4f electrons of Dy are held in the core. That leaves out their moments, which would scatter the carriers, and their levels, which may lie in the gap and trap them.", "Within 0.3 eV of their top, the valence bands have maxima at Γ (one valley) and at Γ (one valley, 0.18 eV lower).", "If the real crystal has a gap, even HSE06 may leave it too narrow or closed, since the structure was relaxed without one, which can move the bonds that set it.", "The undoped values hang on the overlap, and the coefficient above all on the assumption that electrons and holes have the same relaxation time.", "The highest power factor is sought among the dopings of 10¹⁷ to 10²¹ per cm³ that give the coefficient the carriers' own sign, and leave the Fermi level within 0.5 eV of the overlap. At 600 and 900 K it is still rising at one of those limits. At 300 and 600 K its coefficient is under 100 μV/K in size, so the carriers' own conduction of heat would leave a poor thermoelectric.", "The remaining notes are on the crystal's structure and ground state.", "The ground state's bands, in r²SCAN, touch or overlap only slightly, and that functional can close a real gap."]}, "run_times": {"this_property": ["VASP, r²SCAN single point, 2 runs (5 atoms): 20 s (54 k-points, light settings) and 27 s (500 k-points) on 4 vCPUs (AMD EPYC).", "VASP, r²SCAN single point with band energies (5 atoms, 500 k-points, bands at 235 k-points): 4.0 min on 4 vCPUs (AMD EPYC).", "VASP, r²SCAN+SOC single point with band energies, 4 runs (5 atoms, 500 k-points): from 2.2 min (bands at 6 k-points) to 3.6 min (bands at 53 k-points) on 16 vCPUs, summing to 12 min.", "BoltzTraP2, band interpolation and Boltzmann transport (5 atoms, 8 bands, 119 irreducible k-points): 8 s on 4 vCPUs (Intel Xeon).", "BoltzTraP2, band interpolation and search for valleys (5 atoms, 8 bands, 119 irreducible k-points): 8 s on 4 vCPUs (Intel Xeon).", "Together these used 3.4 vCPU-hours."]}}